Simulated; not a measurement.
{"formula": "MgTiN2", "space_group": "R-3m", "property": "spin–orbit splittings at the band edges", "method": {"name": "r²SCAN with spin–orbit coupling", "program": "dft", "known_error": "In our tests on 11 semiconductors with no atom heavier than tellurium, r²SCAN's split-off energies were typically 5% under the measured ones (in Carrier and Wei, arXiv:cond-mat/0403409), while its gaps are usually too narrow, and its spin splittings have had only one test against measurement (Sakano et al., arXiv:1205.3005)."}, "notes": ["The bands, and so the gap, were made self-consistent with spin–orbit coupling, with no atom moved.", "The crystal has an inversion, which with time reversal keeps every level twofold, so no band's spins are split.", "Coordinates of k are in the reciprocal axes of the conventional cell."], "caution": "The crystal's structure or ground state is in some doubt; see the notes after the results.", "values": {"r²SCAN_gap_without_the_coupling_eV": 0.64, "r²SCAN_gap_with_the_coupling_eV": 0.63, "valence_top_at": "Γ", "conduction_bottom_at": "zone-boundary point k = (0, 0.5, 1)", "valence_spin_splitting_meV": 0, "valence_spin_splitting_coefficient_α_eV_Å": 0, "conduction_spin_splitting_meV": 0, "conduction_spin_splitting_coefficient_α_eV_Å": 0}, "structure": {"cell": {"a": 3.01, "c": 14.938}, "sites": [["Mg", "3a", 0, 0, 0], ["Ti", "3b", 0, 0, 0.5], ["N", "6c", 0, 0, 0.2431]], "relaxed_in": "r²SCAN", "starting_structure": "a calculated one from the Materials Project"}, "ground_state": {"method": "r²SCAN", "program": "dft", "energy_above_hull_meV_per_atom": 0, "magnetic_order": "none"}, "notes_on_the_results": {"notes": ["Without the coupling, the valence edge at Γ has three levels within 297 meV. With it, the second pair of levels there lies 19 meV lower than the first, and the third 307 meV lower. The closest fit to one threefold level has a split-off energy of 30 meV. That doesn't count as a value, since unrelated levels can fit so small an energy by chance.", "Without the coupling, the conduction edge isn't a threefold level that lies clear of the other bands, so it gets no split-off energy.", "The remaining notes are on the crystal's structure and ground state.", "Learned potentials relaxed some other structures of this formula and put them higher, and DFT didn't calculate them, so one may still be lower.", "At its size, the gap in r²SCAN is typically 20 to 40% too narrow, by our tests, and can be under half the real one."]}, "run_times": {"this_property": ["r²SCAN+SOC single point with band energies (4 atoms, 392 k-points, with a search for the band edges): 19 s on 4 vCPUs (AMD EPYC)."]}}